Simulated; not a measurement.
{"formula": "Zr2MnFe", "space_group": "P4/mmm", "property": "magnetic ground state among collinear orders", "method": {"name": "r²SCAN", "program": "dft", "known_error": "On metals of V to Ni other than oxides and halides in our tests, it told rightly whether a magnet has a net moment or is an antiferromagnet in 82 of 96, made strong magnets' net moments 14% too large on average, and gave moments to 13 of 22 that have no magnetic order. Its competing phases and elements may have used any of our builds. Put on one zero, their energies agreed within 0.13 meV per atom in nine of ten, but about one magnetic run in fifty ended in another state."}, "notes": ["The moments are spins alone, and a site's is that within a sphere whose radius is about 0.4 of its atom's shortest bond.", "Moments that are too large can reverse the polarisation's sign, as they do in iron.", "r²SCAN puts the magnetic metals Cr, Fe and Co too low in energy beside many of their compounds, so one that has been made can seem unstable, most of all where that element is among its competing phases.", "In our tests r²SCAN made most magnetic metals' net moments too large, a few by over half. A weak moment can be several times too large, and even a large one may not be real."], "caution": "Some of these results are doubtful; see the notes after them.", "structure": {"cell": {"a": 3.248, "c": 6.726}, "sites": [["Zr", "2g", 0, 0, 0.2668], ["Mn", "1c", 0.5, 0.5, 0], ["Fe", "1d", 0.5, 0.5, 0.5]], "relaxed_in": "r²SCAN", "starting_structure": "a calculated one from the Alexandria database"}, "values": {"magnetic_order": "ferrimagnetic", "kind_of_order_is_decided_in_this_method": true, "net_moment_μB_per_formula_unit": 3.4, "magnetisation_T": 0.56, "site_moments_μB": {"Zr": -0.55, "Mn": 3.57, "Fe": 1.89}, "spin_polarisation_at_fermi_level_percent": -29, "list_of_orders": [{"order": "parallel spins on Mn and Fe with Zr opposed", "energy_meV_per_magnetic_atom": 0}, {"order": "Fe opposed to Mn (spins opposed in none of the Mn–Mn pairs at 3.24 Å, none of the Fe–Fe pairs at 3.24 Å and all of the Fe–Mn pairs at 3.38 Å)", "energy_meV_per_magnetic_atom": 44}, {"order": "spins opposed in 1/4 of the Mn–Mn pairs at 3.24 Å, 1/4 of the Fe–Fe pairs at 3.24 Å and none of the Fe–Mn pairs at 3.38 Å", "energy_meV_per_magnetic_atom": 50}, {"order": "spins opposed in all of the Mn–Mn pairs at 3.24 Å, none of the Fe–Fe pairs at 3.24 Å and half of the Fe–Mn pairs at 3.38 Å", "energy_meV_per_magnetic_atom": 169}]}, "ground_state": {"method": "r²SCAN", "program": "dft", "energy_above_hull_meV_per_atom": 114}, "notes_on_the_results": {"notes": ["By their coarse meshes of k-points, the list's energies can be several meV off.", "The polarisation is averaged over about 0.1 eV, and is negative since it favours the minority spin.", "This is the lowest state found from 18 collinear starts. The list's distances and energies, per Mn or Fe atom, are from rougher runs with fewer k-points, on the structure relaxed from parallel spins. With the two compared states relaxed and with the full k-points, the best other state of short period whose large spins aren't parallel lies 30 meV per Mn or Fe atom higher. An order that turns over less often, as with two layers up and two down, or unevenly, as with one spin in four, lies closer to parallel spins, at +23 meV per Mn or Fe atom with the full k-points, but isn't counted as the best other state. The list leaves out further states, from +52 up.", "The best other state, which lay at +44 meV per Mn or Fe atom in the rougher runs, has relaxed into a structure that differs from the ground state's by a strain of up to 1.8%. A start with parallel spins that is relaxed from there reaches no clearly lower form."]}}